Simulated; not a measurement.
{"formula": "UIr3B2", "space_group": "P6/mmm", "property": "orbital make-up of the electronic states", "method": {"name": "r²SCAN, with Löwdin's projections of the states", "program": "our DFT code", "known_error": "In our tests on 61 crystals, our DFT code and VASP agreed within 0.05 eV on a centre and 1 point on a share nine times in ten, but another choice of orbitals often changes a share by 10 to 60% of itself, and typically moves a centre by 0.1 eV, or by 0.3 for an early metal's d and 0.7 for a metal's p."}, "notes": ["Our DFT code projects the states on free atoms' orbitals, made orthogonal by Löwdin's method, and our own script averages over energy, so counts and shares are approximate.", "A shell's centre is the mean energy of the middle 80% of its filled states, over all its element's atoms, and its marks are the means around their 10% and 90% points. Its count includes its share of the bonds, so a formally empty shell has one too.", "Energies are from the Fermi level, and states are counted down to −12 eV, or −17 for U 6d and B 2p. A shell may have gaps between its marks, so its centre is a mean and needn't be a level. Weight in a distant band can pull a mark far out, and the centre too.", "In reality the 5f states of U are much changed by spin–orbit coupling and by correlation, which are left out, so their figures are only a rough guide.", "Densities of states are of both spins, and are converged to about 5%, except beside narrow peaks and in dips. Those at the Fermi level are averaged over about 0.1 eV, so beside a steep edge they take in its tail.", "The rest of the states lies in shells that aren't named, such as most elements' outer s, or in no orbital, as between the atoms. Most metals' empty p shells aren't projected on, so their neighbours' counts and shares take in part of that weight.", "The d shell of U is wide enough to take in part of the neighbours' states, so its weight in the filled states and at the Fermi level can be too high.", "These states are calculated without spin–orbit coupling, which would split Ir 5d.", "The remaining notes are on the crystal's structure and ground state.", "A partly filled 5f shell has several states in r²SCAN, and a calculation can end in one that is up to 0.1 eV per atom above the lowest, with another gap and another ranking of the magnetic orders. In our tests, r²SCAN's volumes for metals with moments on uranium ran from 4% too small to 7% too large.", "DFT can miss strong correlation in the 5f bands of uranium, so the real states at the Fermi level may be quite different.", "r²SCAN can give a metal moments that are too large, or that the real one lacks, and can choose the wrong order."], "caution": "The crystal's structure or ground state is in some doubt; see the notes after the results.", "structure": {"cell": {"a": 5.418, "c": 3.194}, "sites": [["U", "1a", 0, 0, 0], ["Ir", "3g", 0.5, 0, 0.5], ["B", "2c", "1/3", "2/3", 0]], "relaxed_in": "r²SCAN", "starting_structure": "a measured one from the Crystallography Open Database"}, "values": {"filled_shells": {"U 6d": {"electrons_per_atom": 2.7, "centre_eV": -3.82, "lower_mark_eV": -8.3, "upper_mark_eV": -1.0}, "U 5f": {"electrons_per_atom": 2.9, "centre_eV": -1.35, "lower_mark_eV": -3.6, "upper_mark_eV": -0.3}, "Ir 5d": {"electrons_per_atom": 7.7, "centre_eV": -4.01, "lower_mark_eV": -7.2, "upper_mark_eV": -1.5}, "B 2p": {"electrons_per_atom": 2.5, "centre_eV": -5.14, "lower_mark_eV": -8.0, "upper_mark_eV": -1.7}}, "states_at_the_fermi_level_per_eV_per_atom": 0.37, "mean_states_per_eV_per_atom_in_ranges_from_the_fermi_level": {"−1.5 to 0 eV": 0.58, "−0.3 to 0 eV": 0.32, "0 to 0.3 eV": 0.69, "0 to 1.5 eV": 1.09}, "shares_at_the_fermi_level_percent": {"U 5f": 49, "Ir 5d": 29, "B 2p": 9, "U 6d": 6, "the rest": 7}, "states_at_the_fermi_level_per_eV_per_atom_of_its_element": {"U 6d": 0.14, "U 5f": 1.09, "Ir 5d": 0.22, "B 2p": 0.1}}, "ground_state": {"method": "r²SCAN", "program": "our DFT code", "energy_above_hull_meV_per_atom": 0, "magnetic_order": "antiferromagnetic", "kind_of_order_is_decided_in_this_method": false}, "notes_on_the_results": {"notes": ["Within 1.5 eV of the Fermi level the density of states, per eV and atom and averaged over about 0.1 eV, is highest (1.89) at the upper end of that range. Within 1.5 eV of the Fermi level it is lowest (0.31) at −0.15 eV.", "The remaining notes are on the crystal's structure and ground state.", "The ground state's moments on uranium are the spins alone, without the orbital moments that spin–orbit coupling brings. The real moments on uranium, and their order, may be quite different, and in many such metals they vanish.", "The magnetic order is undecided, since the lowest states are too close to rank with confidence."]}, "run_times": {"this_property": ["Our DFT code, r²SCAN single point with density of states (12 atoms, 308 k-points, 1,764-point k-mesh for the density of states, spin-polarised): 37 s on 16 vCPUs (AMD EPYC)."]}}